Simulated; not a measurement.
{"formula": "Zr3Ti2Ni3", "space_group": "P6_3/mcm", "property": "relaxed structure and formation energy", "method": {"name": "r²SCAN", "program": "dft", "known_error": "On alloys and other crystals with few anions or none in our tests, it missed measured formation enthalpies by 0.05 eV per atom and volumes by 1.5% on average. Its competing phases and elements may have used any of our builds. Put on one zero, their energies agreed within 0.13 meV per atom in nine of ten, but about one magnetic run in fifty ended in another state."}, "notes": ["A learned potential took the relaxation's first steps, and DFT finished it. No distortion of lower symmetry was looked for, except any that an order of spins or orbitals brings, so the crystal may be unstable against one.", "The hull is built from a list of measured and predicted phases of these elements, in the same method. Most of those were relaxed by a learned potential and then loosely by DFT, which in a few left the potential's cell as it was.", "In our tests the cohesive energies of 22 transition metals missed by 0.4 eV per atom on average, and a compound carries its elements' errors in proportion.", "The states at the Fermi level are averaged over about 0.1 eV.", "The formation energy is relative to ω-Zr (lower in r²SCAN than its usual form), ω-Ti (lower in r²SCAN than its usual form) and ferromagnetic fcc Ni.", "Our list of phases has no other structure of this formula, so none was compared."], "caution": "Some of these results are doubtful; see the notes after them.", "values": {"formation_energy_eV_per_atom": -0.325, "energy_above_hull_meV_per_atom": 24, "cohesive_energy_eV_per_atom": 5.37, "band_gap_eV": 0.0, "states_at_fermi_level_per_eV_per_atom": 1.02, "unenhanced_sommerfeld_coefficient_mJ_per_K2_per_mol_of_atoms": 2.39, "density_g_per_cm3": 6.84, "volume_Å3_per_atom": 16.55, "magnetic_order": "antiferromagnetic", "kind_of_order_is_decided_in_this_method": true, "net_moment_μB_per_formula_unit": 0.0, "dimensions_of_bonding": 3, "is_polar": false, "nearest_neighbours_Å": {"Ti–Ti": 2.47, "Zr–Ni": 2.61}, "neighbours": {"Zr": "5 Ni (1 at 2.61, 2 at 2.76 and 2 at 2.83 Å), 6 Zr (4 at 3.19 and 2 at 3.49 Å) and 4 Ti at 3.22 Å", "Ti": "2 Ti at 2.47 Å, 6 Ni at 2.68 Å and 6 Zr at 3.22 Å", "Ni": "5 Zr (1 at 2.61, 2 at 2.76 and 2 at 2.83 Å), 4 Ti at 2.68 Å and 2 Ni at 2.84 Å"}, "lowest_mixture_of_other_formulas": [{"formula": "ZrTiNi", "space_group": "Pnma", "share_of_atoms": 0.75, "formation_energy_eV_per_atom": -0.313, "structure_is_by_analogy": true}, {"formula": "ZrNi", "space_group": "Cmcm", "share_of_atoms": 0.25, "formation_energy_eV_per_atom": -0.456, "structure_is_from": "the Materials Project"}], "energy_above_that_mixture_meV_per_atom": 24}, "structure": {"cell": {"a": 7.861, "c": 4.949}, "sites": [["Zr", "6g", 0.2565, 0, 0.25], ["Ti", "4d", "1/3", "2/3", 0], ["Ni", "6g", 0.5889, 0, 0.25]], "relaxed_in": "r²SCAN", "before_relaxation": {"source": "a guess, made by putting other elements into another crystal's structure, and relaxing or resizing it with learned potentials", "space_group": "P6_3/mcm", "cell": {"a": 7.931, "c": 4.886}, "sites": [["Zr", "6g", 0.2597, 0, 0.25], ["Ti", "4d", "1/3", "2/3", 0], ["Ni", "6g", 0.5925, 0, 0.25]]}}, "notes_on_the_results": {"notes": ["The relaxed crystal is itself among the listed phases, one built by analogy with a form of Zr₃Ti₂Ga₃.", "DFT often gives a metal weak moments that the real one lacks, so this one's may not be real."]}, "run_times": {"relaxation_and_ground_state": ["The learned potential PET-OMat, first guess at the structure, which DFT may not use (16 atoms): 10 s on 4 vCPUs (AMD EPYC).", "r²SCAN single point, 9 runs (16 atoms): from 14 s (175 k-points, light settings) to 36 s (490 k-points) on 4 vCPUs, summing to 4.1 min.", "r²SCAN single point, 6 runs (spin-polarised): from 19 s (16 atoms, 175 k-points, light settings) to 51 s (16 atoms, 490 k-points) on 16 vCPUs, summing to 2.8 min.", "r²SCAN relaxation, 8 runs: from 13 s (16 atoms, 200 k-points, 6 steps) to 94 s (32 atoms, 245 k-points, spin-polarised, 4 steps) on 16 vCPUs (AMD EPYC), summing to 6.4 min.", "r²SCAN single point with band energies (32 atoms, 245 k-points, bands at 68 k-points, spin-polarised): 2.3 min on 16 vCPUs (AMD EPYC).", "Together these used 3.3 vCPU-hours."]}}